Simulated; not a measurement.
{"formula": "La8Bi3As3", "space_group": "C2", "property": "relaxed structure and formation energy", "method": {"name": "r²SCAN+rVV10", "program": "dft"}, "notes": ["A learned potential took the relaxation's first steps, and DFT finished it. No distortion of lower symmetry was looked for, except any that an order of spins or orbitals brings, so the crystal may be unstable against one.", "The values with spin–orbit coupling rest on a further run, with no atom moved and the spins started along c. All the others leave it out.", "The hull is built from a list of measured and predicted phases of these elements, in the same method. Most of those were relaxed by a learned potential and then loosely by DFT, which in a few left the potential's cell as it was.", "Without spin–orbit coupling, which lowers free atoms of Tl, Pb, Bi and Po, the cohesive energy is too high.", "The states at the Fermi level are averaged over about 0.1 eV.", "A label such as La1 counts that element's sites, in the structure's order.", "The formation energy is relative to double hcp La, rhombohedral Bi and grey As.", "Our list of phases has no other structure of this formula, so none was compared."], "caution": "Some of these results are doubtful; see the notes after them.", "structure": {"cell": {"a": 13.419, "b": 9.46, "c": 9.478, "beta": 134.19}, "sites": [["La", "4c", 0.0755, 0, 0.4023], ["La", "4c", 0.0828, 0.381, 0.2785], ["La", "4c", 0.1585, 0.6235, 0.7101], ["La", "4c", 0.1892, 0.7715, 0.1329], ["Bi", "2a", 0, 0.0804, 0], ["Bi", "4c", 0.2426, 0.4438, 0.1084], ["As", "2b", 0, 0.3085, 0.5], ["As", "4c", 0.1262, 0.6942, 0.3695]], "relaxed_in": "r²SCAN+rVV10", "before_relaxation": {"source": "a guess, made by putting other elements into another crystal's structure, and relaxing or resizing it with learned potentials", "space_group": "C2", "cell": {"a": 13.462, "b": 9.512, "c": 9.513, "beta": 134.44}, "sites": [["La", "4c", 0.0743, 0, 0.3949], ["La", "4c", 0.0769, 0.3757, 0.272], ["La", "4c", 0.1707, 0.6186, 0.7302], ["La", "4c", 0.1887, 0.7622, 0.1338], ["Bi", "2a", 0, 0.0676, 0], ["Bi", "4c", 0.2464, 0.4384, 0.1182], ["As", "2b", 0, 0.3136, 0.5], ["As", "4c", 0.1273, 0.6894, 0.378]]}}, "values": {"formation_energy_eV_per_atom": -1.318, "energy_above_hull_meV_per_atom": 53, "cohesive_energy_eV_per_atom": 4.94, "band_gap_eV": 0.0, "states_at_fermi_level_per_eV_per_atom": 0.8, "unenhanced_sommerfeld_coefficient_mJ_per_K2_per_mol_of_atoms": 1.88, "density_g_per_cm3": 7.56, "volume_Å3_per_atom": 30.81, "magnetic_order": "ferromagnetic", "kind_of_order_is_decided_in_this_method": false, "net_moment_μB_per_formula_unit": 0.89, "formation_energy_with_spin_orbit_eV_per_atom": -1.31, "band_gap_with_spin_orbit_eV": 0.0, "states_at_fermi_level_with_spin_orbit_per_eV_per_atom": 0.8, "dimensions_of_bonding": 3, "is_polar": true, "nearest_neighbours_Å": {"La–As": 2.99, "La–Bi": 3.23}, "neighbours": {"La1": "3 As (1 at 3.04, 1 at 3.42 and 1 at 3.47 Å), 3 Bi (1 at 3.26, 1 at 3.28 and 1 at 3.46 Å) and 3 La (1 at 3.48, 1 at 3.57 and 1 at 3.81 Å)", "La2": "3 As (1 at 3.03, 1 at 3.06 and 1 at 3.37 Å), 3 Bi (1 at 3.25, 1 at 3.49 and 1 at 3.52 Å) and 7 La at 3.48 to 4.21 Å", "La3": "3 As (1 at 3.02, 1 at 3.39 and 1 at 3.41 Å), 7 La (1 at 3.22 and 6 at 3.64 to 4.23 Å) and 3 Bi (1 at 3.27, 1 at 3.34 and 1 at 3.53 Å)", "La4": "3 As (1 at 2.99, 1 at 3.06 and 1 at 3.61 Å), 3 Bi (1 at 3.23, 1 at 3.41 and 1 at 3.48 Å) and 4 La at 3.64 to 4.07 Å", "Bi1": "8 La at 3.28 to 3.49 Å", "Bi2": "8 La at 3.23 to 3.53 Å", "As1 and As2": "8 La at 2.99 to 3.61 Å"}, "lowest_mixture_of_other_formulas": [{"formula": "La6BiAs4", "space_group": "Cmcm", "share_of_atoms": 0.589, "formation_energy_eV_per_atom": -1.588, "structure_is_from": "Alexandria"}, {"formula": "La2Bi", "space_group": "I4/mmm", "share_of_atoms": 0.268, "formation_energy_eV_per_atom": -0.93, "structure_is_from": "the Materials Project"}, {"formula": "LaBi", "space_group": "Fm-3m", "share_of_atoms": 0.143, "formation_energy_eV_per_atom": -1.305, "structure_is_from": "the Materials Project"}], "energy_above_that_mixture_meV_per_atom": 53}, "notes_on_the_results": {"notes": ["Through their 3 As, La1 and La4 each share edges with 3 La, and corners with 15 La (La–As–La 63 to 167°). Through its 3 As, La2 shares edges with 5 La, and corners with 11 La (La–As–La 82 to 162°). Through its 3 As, La3 shares a face with 1 La, edges with 2 La, and corners with 14 La (La–As–La 68 to 162°). That count leaves out Bi.", "The magnetic order is undecided, since a rougher run with opposed spins, which are slight within the atomic spheres, ended near or below parallel spins and wasn't followed up. DFT often gives a metal weak moments that the real one lacks, so this one's may not be real."], "on_the_method": {"known_error": "On compounds with a large volume per atom in our tests, it missed measured formation enthalpies by 0.06 eV per atom and volumes by 1.7% on average. Its competing phases and elements may have used any of our builds. Put on one zero, their energies agreed within 0.13 meV per atom in nine of ten, but about one magnetic run in fifty ended in another state."}}, "run_times": {"relaxation_and_ground_state": ["The learned potential PET-MAD, first guess at the structure, which DFT may not use (14 atoms): 18 s on 4 vCPUs (AMD EPYC).", "r²SCAN+rVV10 single point (14 atoms, 3×3×3 k-mesh, spin-polarised): 1.7 min on 4 vCPUs (AMD EPYC).", "r²SCAN+rVV10 single point, 12 runs (14 atoms): from 10 s (72 k-points, light settings) to 2.1 min (72 k-points, spin-polarised, light settings) on 16 vCPUs (AMD EPYC), summing to 12 min.", "r²SCAN+rVV10 relaxation, 2 runs (14 atoms, 105 k-points, spin-polarised, 8 steps): 2.4 to 3.2 min each on 16 vCPUs (AMD EPYC).", "r²SCAN+rVV10 single point with band energies (14 atoms, 6×6×6 k-mesh, bands at 171 k-points, spin-polarised): 3.4 min on 16 vCPUs (AMD EPYC).", "r²SCAN+rVV10 single point with density of states (14 atoms, 45 k-points, 360-point k-mesh for the density of states, spin-polarised): 70 s on 16 vCPUs (AMD EPYC).", "r²SCAN+rVV10+SOC single point with density of states (14 atoms, 45 k-points, 360-point k-mesh for the density of states): 6.3 min on 16 vCPUs (AMD EPYC).", "Together these used 7.6 vCPU-hours."]}}